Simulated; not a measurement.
{"property": "adsorption energy", "adsorbate": "ZrCl4", "adsorbate_name": "zirconium tetrachloride", "adsorbate_formula": "Cl4Zr", "surface": "bare rutile SnO₂(110)", "series": ["Adsorption of compounds of Zr on bare rutile SnO₂(110), changing the ligands", "Adsorption of the compounds MCl4 on bare rutile SnO₂(110), changing the central atom M", "Adsorption of ZrCl4 on bare oxides, changing the oxide", "Adsorption of ZrCl4 on the bare (110) faces of rutile oxides, changing the metal", "Adsorption of ZrCl4 on rutile SnO₂(110), changing how the surface is ended"], "definition": "The energy of the slab with one adsorbate, less those of the relaxed clean slab and the free adsorbate, so that a negative one means binding. It has no zero-point, thermal or spin–orbit term.", "method": "Plane-wave PAW DFT, with a dipole correction and Gaussian smearing of 0.01 eV, extrapolated to none. r²SCAN+rVV10 relaxed the slabs at a cutoff of 570 eV with the Γ point. rev-vdW-DF2, RPBE-D3, HSE06-D3 and ωB97M-V are self-consistent single points on those structures, at 510 eV (570 for ωB97M-V). D3 is the dftd3 library's, with zero damping for RPBE and Becke–Johnson damping for HSE06. The free adsorbate is in a box, at Γ. The DFT code's cutoffs are the middle of a smooth edge, and its single points have its search for lower electronic states. The slab's runs have no spin, and that with the adsorbate was tested for a magnetic state.", "slab": "The slab was cut from the bulk crystal, with 4 trilayers, of which the lowest 2 are held. Its back is bare and relaxed. Its cell has 96 O and 48 Sn, and one adsorbate on one side, which is 0.78 per nm².", "search": "The learned potential PET-MAD with D3 and another learned potential proposed poses from 208 starts and 48 further moves. DFT took a few steps in 9 trials, and went on to relax 3. The search was for the whole molecule, and didn't look for its reactions, whose products may lie much lower. Starts were put in contact, so a barrier may lie between the gas and a structure here.", "known_errors": "Against 25 measured energies of small molecules on bare MgO, TiO₂ and ZnO, r²SCAN+rVV10 passed our check. It missed them by 0.12 eV on average (20% of their mean), always binding too strongly, and changes between like cases by 0.08 eV (23%). The other methods' errors in the energies were 9% in rev-vdW-DF2, 17% in RPBE-D3, 24% in HSE06-D3 and 19% in ωB97M-V. None of those adsorbates had Cl or Zr, so this case counts as unchecked. In 76 adsorptions of molecules on silicon and, less often, its oxide and nitride, mostly weak ones, the mean differences from our values corrected to CCSD(T) were 8% (0.05 eV) for r²SCAN+rVV10, 10% for rev-vdW-DF2, 12% for ωB97M-V, 15% for RPBE-D3 and 17% for HSE06-D3. In 70 random cases, two searches that were at least as thorough as this one differed by over 0.05 eV in five (by up to 1.2 eV, or about 50%), and in a sixth only one of them found a minimum with the molecule whole. So a lower structure is missed in a few per cent or more. In 25 cases, 1.3 to 2 times the area moved the energy by 0.02 eV on average (1%), and 0.19 at most. In 27 cases on nine crystalline faces, a slab half as thick again moved it by 0.01 eV on average (1%) and 0.08 at most, but on rutile TiO₂(110) the thickness moved it by up to 0.3 eV (12%).", "notes": ["Binding on this face changes with the number of layers. On the bare slab, split water is bound about 0.1 eV (6%) more weakly than with five or six."], "doubts": ["Some of these results are doubtful; see the notes after them."], "adsorption_energy_eV": {"r²SCAN+rVV10": -3.34, "rev-vdW-DF2": -2.73, "RPBE-D3": -2.49, "HSE06-D3": -3.53, "ωB97M-V": -3.6}, "agreement": "The 5 functionals agree on the sign. They span 1.11 eV, or 33% of r²SCAN+rVV10's value.", "lower_product_from_another_start": {"about": "So in r²SCAN+rVV10 the whole adsorbate is at best metastable. The barrier to this wasn't calculated and may be high, and other products may lie lower.", "binding": "It is split into Cl3Zr (bonded to the surface's O and Sn) and Cl (bonded to the surface's Sn). Within the adsorbate 1 Zr–Cl bond opened.", "energy_from_the_same_zero_eV": {"r²SCAN+rVV10": -4.21, "rev-vdW-DF2": -3.49, "RPBE-D3": -3.17, "HSE06-D3": -4.45, "ωB97M-V": -4.53}}, "in_r²SCAN+rVV10": {"geometry": {"about": "A bond here is a distance within 0.4 Å of the sum of two covalent radii, or 0.3 Å with H.", "binding": "Its Zr is bonded to 2 O of the surface; 2 of its Cl are each bonded to 1 Sn of the surface.", "bonds_to_the_surface": {"adsorbate Zr (which had bonds to 4 Cl) to surface O (which had bonds to 2 Sn)": {"ang": [2.11, 2.11], "bond_index_ICOBI": [0.63, 0.63]}, "adsorbate Cl (which had bonds to 1 Zr) to surface Sn (which had bonds to 5 O)": {"ang": [2.47, 2.47], "bond_index_ICOBI": [0.55, 0.55]}}, "height_of_its_lowest_Cl_over_the_outermost_O_ang": 1.06, "its_most_changed_bonds_free_and_adsorbed_ang": {"Zr–Cl": [[2.323, 2.75], [2.323, 2.749], [2.324, 2.395], [2.323, 2.358]]}, "largest_move_in_the_slab_but_for_H_ang": {"Sn": 0.41}, "shortest_distance_to_its_periodic_images_ang": 8.33}, "parts_of_the_energy_eV": {"straining_the_slab": 1.92, "straining_the_adsorbate": 3.68, "joining_the_two_in_those_shapes": -8.94}, "rVV10's_term_within_the_whole_eV": -0.64, "bader_charges_e": {"net_on_the_adsorbate's_atoms": 0.09, "at_its_closest_bonds_before_and_after": {"adsorbate Zr (which had bonds to 4 Cl)": [2.35, 2.5], "surface O (which had bonds to 2 Sn)": [-1.22, -1.3], "adsorbate Cl (which had bonds to 1 Zr)": [-0.59, -0.61], "surface Sn (which had bonds to 5 O)": [2.53, 2.54]}}, "dipole_of_the_free_adsorbate_debye": 0.01, "shift_of_the_vacuum_level_on_adsorption_eV": 0.56, "vibrations": {"about": "Harmonic and unscaled. The slab is fixed but for atoms bonded to the adsorbate (unless 6.5 or more times as heavy as their partner), so some modes are partly the slab's. The zero-point change is with all of it fixed. The adsorbed list has only modes with over 12% of their kinetic energy on the adsorbate, so it may lack the Zr–O stretching against the surface, in which mostly the slab's lighter atom moves. Modes against the surface are rough, and those under 100 cm⁻¹ aren't listed.", "free_per_cm": [425, 423, 422, 373, 105, 104, 104], "adsorbed_per_cm": [392, 344, 328, 301, 292, 284, 203, 191, 183, 170, 161, 153, 149, 138, 102], "change_of_zero_point_energy_on_adsorption_eV": 0.04}, "other_relaxed_structures": [{"binding": "Its Zr is bonded to 1 O of the surface; 1 of its Cl is bonded to 1 Sn of the surface.", "closest_bonds": ["adsorbate Zr (which had bonds to 4 Cl) to surface O (which had bonds to 2 Sn), 2.00 Å", "adsorbate Cl (which had bonds to 1 Zr) to surface Sn (which had bonds to 5 O), 2.48 Å"], "energy_from_the_same_zero_eV": -2.65}], "structure": {"about": "In Å, from the slab's nearest atom, with z along the outward normal.", "cell_ang": [[11.709, 0.0, 0.0], [4.018, 10.997, 0.0], [0.0, 0.0, 34.0]], "adsorbate": ["Zr 1.56 0.28 1.39", "Cl 1.99 -0.34 3.62", "Cl 4.16 -0.56 1.11", "Cl 1.45 -2.45 1.11", "Cl 0.27 2.13 2.20"], "nearest_atoms_of_the_slab": ["O 0.00 0.00 0.00", "O 2.36 1.65 0.00", "Sn 1.67 -2.70 -1.34", "Sn 4.31 -0.85 -1.34", "Sn 1.07 0.99 -1.50", "O 2.25 -0.70 -1.43", "O -0.40 -2.60 -1.38", "O 4.94 1.13 -1.38", "O 1.06 -4.67 -1.22", "O 6.38 -0.95 -1.22", "O 3.72 -2.81 -1.31", "O -0.11 2.67 -1.30", "O 3.61 -5.45 0.07", "O 6.24 -3.61 0.07"]}}, "orbital_levels_from_the_vacuum_eV": {"about": "A thin slab's edges differ from a thick crystal's, and may be those of either face. An empty level within 1.2 eV of the vacuum is left out.", "r²SCAN+rVV10": {"clean_slab_over_the_whole_zone": {"highest_filled": -7.83, "lowest_empty": -6.4}, "free_adsorbate": {"highest_filled": -8.67, "lowest_empty": -3.37}, "with_the_adsorbate_on_the_mesh": {"highest_filled": -8.14, "lowest_empty": -6.91, "shares_of_those_on_the_adsorbate": [0.95, 0.01]}}, "HSE06": {"clean_slab_over_the_whole_zone": {"highest_filled": -8.64, "lowest_empty": -6.22}, "free_adsorbate": {"highest_filled": -9.3, "lowest_empty": -3.11}, "with_the_adsorbate_on_the_mesh": {"highest_filled": -8.75, "lowest_empty": -6.75, "shares_of_those_on_the_adsorbate": [0.96, 0.01]}}}, "notes_on_the_results": {"doubts": ["It counts as whole, but has 2 Zr–Cl bonds stretched by over 18%, and so has gone part of the way to a reaction."]}, "runs_below": "They are those on the slab with its adsorbate, and any that ran out of memory. The references' had like inputs, and are left out with their warnings. The first steps were stopped after six on purpose, which the DFT code can call a failure.", "run_times": ["relaxations with a learned potential, and not DFT (149 atoms): 25 s on one shared H100.", "search for poses with the learned potential PET-MAD-S 1.6.0 and D3 (149 atoms): 1,262 s on 16 vCPUs (AMD EPYC).", "r²SCAN+rVV10 first steps from several poses in the DFT code, 3 runs (149 atoms): 155 to 558 s each on 8 vCPUs (AMD EPYC).", "r²SCAN+rVV10 relaxation, 2 runs (149 atoms): 81 to 339 s each on 8 vCPUs (AMD EPYC).", "r²SCAN+rVV10 forces at displaced structures, for vibrations, in the DFT code (149 atoms): 2,631 s on 8 vCPUs (AMD EPYC).", "run in the DFT code that needed more memory, 3 runs: 217 to 258 s each on 8 vCPUs (AMD EPYC).", "r²SCAN+rVV10 single point, 3 runs (149 atoms): 164 to 287 s each on 16 vCPUs (AMD EPYC, Intel Xeon).", "rev-vdW-DF2 and RPBE single points, 2 runs (149 atoms): 82 to 100 s each on 8 vCPUs (AMD EPYC).", "HSE06 single point, 2 runs (149 atoms): 18 to 20 s each on one H200.", "ωB97M-V single point, 2 runs (149 atoms): 37 to 43 s each on one H200."]}